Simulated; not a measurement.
{"formula": "InNbF6", "space_group": "R-3", "property": "relaxed structure and formation energy", "method": {"name": "r²SCAN", "program": "dft", "known_error": "On oxides and halides in our tests, it missed measured formation enthalpies by 0.07 eV per atom and volumes by 1% on average. Its competing phases and elements may have used any of our builds. Put on one zero, their energies agreed within 0.13 meV per atom in nine of ten, but about one magnetic run in fifty ended in another state."}, "notes": ["The hull is built from a list of measured and predicted phases of these elements, in the same method. Most of those were relaxed by a learned potential and then loosely by DFT, which in a few left the potential's cell as it was.", "In our tests the cohesive energies of 22 transition metals missed by 0.4 eV per atom on average, and a compound carries its elements' errors in proportion.", "The formation energy is relative to tetragonal In, bcc Nb and F₂ molecules.", "The gap of a halide in r²SCAN is typically 25 to 35% too narrow, by our tests."], "caution": "Some of these results are doubtful; see the notes after them.", "values": {"formation_energy_eV_per_atom": -3.004, "energy_above_hull_meV_per_atom": 24, "cohesive_energy_eV_per_atom": 4.77, "band_gap_eV": 3.07, "gap_is_direct": true, "least_direct_gap_eV": 3.07, "density_g_per_cm3": 3.53, "volume_Å3_per_atom": 18.9, "magnetic_order": "none", "dimensions_of_bonding": 3, "is_polar": false, "nearest_neighbours_Å": {"Nb–F": 1.91, "In–F": 2.75}, "neighbours": {"In": "6 F at 2.75 Å [InF₆ octahedron, angles 77 to 103°]", "Nb": "6 F at 1.91 Å [NbF₆ octahedron]", "F": "1 Nb at 1.91 Å and 1 In at 2.75 Å (Nb–F–In 136°)"}, "lowest_mixture_of_other_formulas": [{"formula": "NbF5", "space_group": "C2/m", "share_of_atoms": 0.75, "formation_energy_eV_per_atom": -3.339, "structure_is_from": "the Materials Project"}, {"formula": "InF2", "space_group": "C2/c", "share_of_atoms": 0.188, "formation_energy_eV_per_atom": -2.498, "structure_is_from": "Alexandria"}, {"formula": "In", "share_of_atoms": 0.062}], "energy_above_that_mixture_meV_per_atom": -32}, "structure": {"cell": {"a": 5.365, "c": 18.197}, "sites": [["In", "3a", 0, 0, 0], ["Nb", "3b", 0, 0, 0.5], ["F", "18f", -0.0133, 0.2814, 0.5614]], "relaxed_in": "r²SCAN", "before_relaxation": {"source": "a calculated one, made by putting other elements into a structure from the Materials Project or the Crystallography Open Database and relaxing it with the learned potential PET-OMat", "space_group": "R-3", "cell": {"a": 6.195, "c": 17.341}, "sites": [["In", "3a", 0, 0, 0], ["Nb", "3b", 0, 0, 0.5], ["F", "18f", 0.05, 0.2769, 0.5649]]}}, "notes_on_the_results": {"notes": ["DFT reaches this structure both by itself and after a learned potential has taken the relaxation's first steps. No distortion of lower symmetry was looked for, except any that an order of spins or orbitals brings, so the crystal may be unstable against one.", "The crystal's relaxation moved far from the starting structure.", "Through its 6 F, In shares corners with 6 Nb. Through its 6 F, Nb shares corners with 6 In.", "The crystal lies 24 meV per atom above another structure of this formula, one from our own calculations in space group P2/c. That structure has a formation energy of −3.028 eV per atom and 16.9 Å³ per atom, and is listed with 16 atoms in its primitive cell. On its own mesh of k-points, that structure's gap is 3.0 eV in r²SCAN.", "No moments survive from a start with parallel spins.", "The band gap is direct, at the zone-boundary point k = (0.5, 0, 0.5). Here k is in the reciprocal axes of the conventional cell."]}, "run_times": {"relaxation_and_ground_state": ["The learned potential PET-MAD, first guess at the structure, which DFT may not use (8 atoms): 13 s on 4 vCPUs (AMD EPYC).", "r²SCAN single point, 2 runs (8 atoms, spin-polarised): 7 s (81 k-points) and 8 s (4×4×4 k-mesh) on 4 vCPUs (AMD EPYC).", "r²SCAN relaxation, 4 runs (8 atoms): from 5 s (50 k-points, 2 steps) to 12 s (50 k-points, 10 steps) on 4 vCPUs (AMD EPYC), summing to 37 s.", "r²SCAN relaxation (8 atoms, 245 k-points, 2 steps): 5 s on 16 vCPUs (AMD EPYC).", "r²SCAN single point with band energies, 2 runs (8 atoms, 81 k-points): 6 s (bands at 48 k-points) and 8 s (bands at 89 k-points) on 4 vCPUs (AMD EPYC).", "Together these used 6.6 vCPU-minutes."]}}